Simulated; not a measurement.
{"formula": "Ba2Ir4Sn3Sb", "space_group": "P-4m2", "property": "optical response and colour of a metal", "method": {"name": "r²SCAN", "program": "dft", "known_error": "In our tests on 21 metals, its reflectance near 633 nm missed the measured one by 4 percentage points in the median, but by 19 to 28 in copper, TiN and AuAl₂, and in an earlier test by 38 in VN."}, "notes": ["The spectrum is that of independent particles, without local fields or spin–orbit coupling. The free electrons' damping isn't calculated, but taken as 0.1 eV. The transitions between bands are smeared by 0.1 eV, and their lifetimes, which would smooth peaks and dips, are left out.", "A reflectance is a flat surface's at normal incidence, and the colour is that of its mirror reflection in daylight. They and ε are means over polarisations. The film is free-standing and has that mean ε, and the sunlight is AM1.5G. The sphere is far smaller than the wavelength, and a value for a range is a mean over photon energy.", "The lowest plasmon is taken as the first energy at which ε₁ rises through zero with an ε₂ under 2, or under 5 if that zero is sharp. The strongest peak of energy loss can lie far higher. Over 8 eV ε₁ often grazes zero, so the plasmon can be many eV wide, and another zero could have counted. Its energy hasn't been tested against measurement."], "structure": {"cell": {"a": 4.644, "c": 10.777}, "sites": [["Ba", "2g", 0, 0.5, 0.2467], ["Ir", "1a", 0, 0, 0], ["Ir", "1b", 0.5, 0.5, 0], ["Ir", "2g", 0, 0.5, 0.6229], ["Sn", "1c", 0.5, 0.5, 0.5], ["Sn", "2g", 0, 0.5, 0.8741], ["Sb", "1d", 0, 0, 0.5]], "relaxed_in": "r²SCAN", "starting_structure": "a calculated one from the Alexandria database"}, "values": {"unscreened_plasma_energy_of_free_electrons_eV": 3.16, "least_unscreened_plasma_energy_over_polarisations_eV": 1.45, "polarisation_of_plasmon_and_onset": "across c", "lowest_plasmon_eV": 11.99, "interband_onset_eV": null, "reflectance_percent": {"450 nm": 45, "550 nm": 49, "633 nm": 53, "650 nm": 54}, "permittivity_at_633_nm": {"ε1": -3.2, "ε2": 14}, "interband_ε2": {"0.5 eV": 46, "0.75 eV": 45, "1 eV": 44, "1.25 eV": 36, "1.5 eV": 22, "2 eV": 14, "3 eV": 9.0, "5 eV": 6.9}, "plasmonic_quality_−ε1/ε2_at_633_nm": 0.23, "colour_CIELAB": {"L*": 76, "a*": 1, "b*": 5, "C*": 5}, "sunlight_absorbed_by_an_opaque_piece_percent": 43, "daylight_through_a_10_nm_film_percent": 34, "width_of_hyperbolic_range_eV": 0.0, "absorption_of_a_small_sphere_in_water_um2_per_um3": {"400 to 700 nm": 23, "700 to 1350 nm": 5.5}, "mean_interband_ε2_from_800_to_2500_nm": 38}, "ground_state": {"method": "r²SCAN", "program": "dft", "energy_above_hull_meV_per_atom": 59, "magnetic_order": "none"}, "notes_on_the_results": {"notes": ["The free electrons' plasma energy is 3.16 eV (3.7 across c and 1.5 along c). The plasmon is given for light polarised across c, where the crystal conducts best. That polarisation's ε₁ first rises through zero at 3.78 eV, but with an ε₂ of 5.7 that is too damped to count as a plasmon. The lowest zero that is sharp, or has little loss, is the plasmon at 11.99 eV.", "Up to 8 eV, the mean ε₂ of the transitions between bands has a local peak of 7.9 at 5.8 eV. For light polarised across c, the ε₂ of the transitions between bands is already over 1 at 0.3 eV, the lowest energy that is looked at, so no onset is given. A clear window, in which it stays under 1 just above the plasmon, is looked for only where the plasmon lies under 5 eV.", "Between 0.5 and 5 eV, a small sphere of it in water absorbs with its most prominent peak at 3.58 eV, where its cross-section for each volume is 45 μm² per μm³ and ε is −1.0 + 6.2i for the polarisation that absorbs most. The sphere's plasmon needs ε₁ near −3.5 and a small ε₂.", "From 0.3 eV, the lowest energy that is looked at, to 1.11 eV, ε₁ is negative for one polarisation and positive for another, and that is the widest of several such stretches. But to count as hyperbolic it has to be larger in size than ε₂ in both, and no such range is 0.05 eV wide. Within that stretch it comes nearest at 0.48 eV, where ε is −47 + 61i across c and 41 + 52i along c."]}, "run_times": {"this_property": ["r²SCAN single point with independent-particle optics (10 atoms, 256 k-points, 128-point k-mesh for the optics, 172 bands, k·p interpolation between the k-points): 1.9 min on 4 vCPUs (AMD EPYC)."]}}